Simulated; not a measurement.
{"formula": "NaAc(SO4)2", "space_group": "P-1", "property": "relaxed structure and formation energy", "method": {"name": "r²SCAN", "program": "dft", "known_error": "On oxides and halides in our tests, it missed measured formation enthalpies by 0.07 eV per atom and volumes by 1% on average."}, "notes": ["A learned potential took the relaxation's first steps, and DFT finished it. No distortion of lower symmetry was looked for, except any that an order of spins or orbitals brings, so the crystal may be unstable against one.", "The values with spin–orbit coupling rest on a further run, with no atom moved. All the others leave it out.", "The hull is built from a list of measured and predicted phases of these elements, in the same method. Most of those were relaxed by a learned potential and then loosely by DFT, which in a few left the potential's cell as it was.", "A label such as S1 counts that element's sites, in the structure's order.", "The formation energy is relative to bcc Na, fcc Ac, orthorhombic S₈ and O₂ molecules.", "Actinium has no stable isotope, so this crystal is radioactive.", "The gap in r²SCAN is typically 20 to 30% too narrow, by our tests."], "caution": "Some of these results are doubtful; see the notes after them.", "values": {"formation_energy_eV_per_atom": -2.285, "energy_above_hull_meV_per_atom": 0, "cohesive_energy_eV_per_atom": 5.05, "band_gap_eV": 6.67, "gap_is_direct": false, "least_direct_gap_eV": 6.69, "density_g_per_cm3": 4.61, "volume_Å3_per_atom": 13.28, "magnetic_order": "none", "formation_energy_with_spin_orbit_eV_per_atom": -2.283, "band_gap_with_spin_orbit_eV": 6.67, "least_direct_gap_with_spin_orbit_eV": 6.7, "dimensions_of_bonding": 3, "is_polar": false, "nearest_neighbours_Å": {"S–O": 1.47, "Na–O": 2.41, "Ac–O": 2.6}, "neighbours": {"Na": "8 O at 2.41 to 2.87 Å [1 more O at 3.14 Å]", "Ac": "10 O at 2.60 to 2.77 Å", "S1 and S2": "4 O at 1.47 to 1.50 Å", "O1 and O4": "1 S at 1.48 Å, 1 Ac at 2.71 to 2.77 Å and 2 Na at 2.59 to 2.87 Å", "O2, O3, O6 and O7": "1 S at 1.47 to 1.48 Å, 1 Na at 2.41 to 2.61 Å and 1 Ac at 2.60 to 2.68 Å", "O5 and O8": "1 S at 1.50 Å and 2 Ac at 2.62 to 2.77 Å"}, "shortest_distances_of_other_pairs_Å": {"Na–S": 3.12, "Na–Na": 3.95, "Na–Ac": 3.96}, "lowest_mixture_of_other_formulas": [{"formula": "Ac2(SO4)3", "space_group": "C2/c", "share_of_atoms": 0.708, "formation_energy_eV_per_atom": -2.373, "structure_is_by_analogy": true}, {"formula": "Na2SO4", "space_group": "Fddd", "share_of_atoms": 0.292, "formation_energy_eV_per_atom": -1.969, "structure_is_from": "the Materials Project"}], "energy_above_that_mixture_meV_per_atom": -29}, "structure": {"cell": {"a": 6.597, "b": 6.895, "c": 7.193, "alpha": 87.9, "beta": 88.19, "gamma": 77.23}, "sites": [["Na", "2i", 0.0793, 0.2016, 0.1532], ["Ac", "2i", 0.3776, 0.2747, 0.6785], ["S", "2i", 0.1227, 0.7007, 0.3378], ["S", "2i", 0.3928, 0.8037, 0.8252], ["O", "2i", 0.0179, 0.6238, 0.1863], ["O", "2i", 0.0337, 0.2427, 0.5106], ["O", "2i", 0.2151, 0.8682, 0.2735], ["O", "2i", 0.232, 0.9797, 0.878], ["O", "2i", 0.3022, 0.5431, 0.4042], ["O", "2i", 0.2933, 0.6368, 0.796], ["O", "2i", 0.4434, 0.2521, 0.0358], ["O", "2i", 0.4919, 0.8654, 0.6485]], "relaxed_in": "r²SCAN", "before_relaxation": {"source": "a guess, made by putting other elements into another crystal's structure, and relaxing or resizing it with learned potentials", "space_group": "P-1", "cell": {"a": 6.553, "b": 6.865, "c": 7.174, "alpha": 86.78, "beta": 88.85, "gamma": 77.94}, "sites": [["Na", "2i", 0.0794, 0.2185, 0.1649], ["Ac", "2i", 0.3777, 0.2699, 0.6767], ["S", "2i", 0.1223, 0.7037, 0.3367], ["S", "2i", 0.3976, 0.7989, 0.8247], ["O", "2i", 0.0133, 0.6268, 0.1864], ["O", "2i", 0.0319, 0.2444, 0.5105], ["O", "2i", 0.2139, 0.8741, 0.2713], ["O", "2i", 0.2318, 0.9708, 0.8698], ["O", "2i", 0.3034, 0.546, 0.4041], ["O", "2i", 0.3064, 0.6247, 0.7977], ["O", "2i", 0.4392, 0.2467, 0.0312], ["O", "2i", 0.4979, 0.8618, 0.6473]]}}, "notes_on_the_results": {"notes": ["Through its 8 O, Na shares a face with 1 Ac, edges with 2 Na, 1 Ac and 1 S, and corners with 3 Ac and 6 S. Through its 10 O, Ac shares a face with 1 Na, edges with 1 Na, 2 Ac and 3 S, and corners with 3 Na and 4 S. Through its 4 O, S1 shares edges with 2 Ac, and corners with 4 Na and 1 Ac. Through its 4 O, S2 shares edges with 1 Na and 1 Ac, and corners with 2 Na and 3 Ac.", "Learned potentials relaxed some other structures of this formula and put them higher, and DFT didn't calculate them, so one may still be lower.", "No moments survive from a start with parallel spins.", "The band gap is indirect, from the zone-boundary point k = (0.5, 0, 0.5) to Γ. The least direct gap lies at Γ. Here k is in the reciprocal axes of the conventional cell."]}, "run_times": {"relaxation_and_ground_state": ["The learned potential PET-MAD, first guess at the structure, which DFT may not use (24 atoms): 15 s on 4 vCPUs (AMD EPYC).", "r²SCAN single point, 2 runs (24 atoms): 18 s (140 k-points) and 22 s (36 k-points, spin-polarised) on 16 vCPUs (AMD EPYC).", "r²SCAN single point (24 atoms, 3×3×3 k-mesh): 17 s on 4 vCPUs (AMD EPYC).", "r²SCAN relaxation (24 atoms, 36 k-points, 11 steps): 95 s on 16 vCPUs (AMD EPYC).", "r²SCAN single point with band energies, 2 runs (24 atoms, 36 k-points): 9 s (bands at 30 k-points) and 28 s (bands at 140 k-points) on 16 vCPUs (AMD EPYC).", "r²SCAN+SOC single point with band energies (24 atoms, 3×3×3 k-mesh, bands at 13 k-points): 74 s on 16 vCPUs (AMD EPYC).", "Together these used 68 vCPU-minutes."]}}